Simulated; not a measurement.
{"material": "amorphous Si₅₇Al₁₆Mg₁₆Sr₁₁ oxide", "nominal_atomic_percent": {"Al": 6.04, "Mg": 6.04, "O": 62.26, "Si": 21.51, "Sr": 4.15}, "how_its_cells_were_made": "The learned potential PET-MAD-S 1.6 cooled 6 melts of about 99 atoms (starting temperature 3900 to 4300 K) at 85 to 94 K/ps, with its pressure corrected to DFT's, to 45% of their starting temperature, and then to 300 K in a few ps. VASP, in r²SCAN+rVV10 without spin, then relaxed each glass's atoms and volume at 0 K. Springs kept the hot anions from pairing. So fast a quench leaves more disorder than a real glass has, and the composition may really crystallise or unmix.", "cell": "Number 5 of 6. One cell's values scatter about the glass's.", "atoms_in_the_cell": {"Al": 6, "Mg": 6, "O": 61, "Si": 21, "Sr": 4}, "structure": {"method": "A learned potential's quench, last relaxed in r²SCAN+rVV10 by our DFT code.", "cubic_cell_side_angstrom": 10.82, "positions_angstrom": {"Al": [[5.15, 2.82, 0.67], [2.16, 6.31, 1.02], [7.37, 6.12, 6.47], [0.07, 3.6, 9.32], [9.36, 8.0, 7.69], [6.31, 8.89, 6.96]], "Mg": [[3.98, 10.75, 0.19], [4.42, 8.18, 9.52], [10.2, 6.29, 2.85], [10.31, 5.62, 6.54], [7.39, 1.63, 5.01], [9.28, 2.86, 6.92]], "O": [[7.27, 6.68, 4.83], [6.89, 1.03, 3.31], [2.03, 7.94, 1.88], [5.39, 2.09, 8.34], [0.94, 10.32, 8.89], [9.82, 7.64, 5.96], [7.18, 9.94, 1.38], [2.19, 0.38, 0.85], [4.63, 3.5, 2.24], [3.95, 6.22, 8.9], [10.54, 1.36, 7.45], [3.44, 9.79, 9.23], [9.47, 9.7, 7.69], [6.31, 9.12, 5.25], [4.7, 5.36, 4.1], [0.09, 3.96, 7.57], [2.9, 1.18, 8.0], [10.61, 5.14, 10.04], [5.53, 1.37, 5.76], [2.23, 9.85, 6.68], [8.13, 5.42, 0.19], [10.7, 1.45, 1.04], [0.05, 10.04, 5.11], [6.25, 8.08, 2.8], [1.27, 2.53, 10.06], [6.89, 3.28, 0.72], [2.38, 9.45, 4.06], [10.08, 5.25, 4.55], [9.59, 0.22, 9.85], [1.19, 7.32, 10.49], [2.06, 2.82, 1.85], [6.15, 10.42, 7.76], [3.29, 3.69, 8.46], [9.34, 2.81, 9.84], [7.0, 7.69, 0.17], [2.36, 4.22, 4.26], [3.82, 6.04, 1.72], [0.13, 3.12, 3.46], [4.83, 8.94, 0.53], [1.06, 5.34, 2.19], [4.99, 4.26, 10.31], [5.46, 1.05, 1.22], [2.4, 5.04, 10.62], [5.87, 5.46, 7.19], [8.5, 4.95, 7.08], [9.36, 7.49, 9.77], [8.22, 1.29, 0.99], [8.82, 2.89, 4.94], [2.13, 1.04, 4.91], [2.46, 6.86, 4.33], [3.39, 5.68, 6.35], [9.37, 7.38, 1.51], [4.86, 7.91, 7.43], [8.78, 4.3, 2.51], [6.43, 5.42, 2.18], [7.63, 1.81, 7.12], [0.21, 7.95, 3.67], [7.59, 7.68, 7.43], [3.93, 1.91, 10.41], [0.04, 6.93, 8.0], [8.6, 8.88, 4.01]], "Si": [[1.86, 8.06, 3.45], [9.43, 1.52, 0.0], [8.47, 7.02, 0.27], [3.25, 5.55, 4.73], [3.85, 2.19, 8.84], [10.02, 8.69, 4.77], [6.16, 1.13, 7.23], [4.86, 5.11, 2.47], [2.4, 10.42, 8.19], [10.28, 0.07, 8.35], [7.55, 4.53, 1.44], [1.45, 1.81, 0.68], [7.1, 8.16, 4.21], [6.24, 8.64, 1.27], [9.56, 3.85, 3.92], [0.05, 6.63, 9.59], [4.54, 6.32, 7.35], [1.67, 10.38, 5.22], [3.61, 4.79, 9.68], [6.97, 0.67, 1.77], [1.42, 3.9, 2.87]], "Sr": [[4.3, 1.33, 3.67], [1.75, 2.77, 6.44], [0.39, 9.46, 0.6], [7.17, 3.98, 9.02]]}}, "density": {"method": "The volume that VASP's r²SCAN+rVV10 gave after the learned potential's quench.", "known_error": "It was 4% from the measured density (root mean square) in 45 oxide glasses and dense films.", "g_per_cm3": 2.91}, "thermal_conductivity": {"method": "Calculated by the harmonic theory of Allen and Feldman, in r²SCAN+rVV10 without spin, by our plane-wave PAW DFT code. That relaxed the cell's atoms again at its volume, to 0.003 eV/Å, and found its force constants by perturbation theory, at 500 eV and Γ. They were interpolated to 4×4×4 wavevectors, with the long-ranged forces of the Born charges. A mode's diffusivity sums its couplings to the others by the heat flux, and we gave that sum's delta function a Gaussian's standard deviation of 1.5 meV, which is four spacings of the lower half of the modes. The modes have Bose–Einstein statistics, and the structure is frozen at every temperature. Anharmonicity, the long free paths of sound waves, any electrons' heat and a film's interfaces are left out.", "known_error": "It usually reads low, and it failed its check on films. For about 55 bulk oxide glasses at room temperature, it gave a median 0.8 of the measured value, and 0.65 to 1.1 for eight in ten. About a quarter of those were measured as diffusivities, which we multiplied by our own heat capacities. For 19 oxide and nitride films the median was 0.8 too, but that range was 0.5 to 1.6, and it predicted the changes between one laboratory's films no better than assuming none. In–Zn and In–Ga–Zn oxides read 0.45 to 0.75, and no oxide of Hf or Zr could be checked. Other temperatures are nearly unchecked, and the cold values can be much lower still, as Si₃N₄'s was at 100 K.", "at_300_k_w_per_m_k": 0.924, "along_x_y_and_z_at_300_k_w_per_m_k": [0.988, 0.844, 0.941], "by_temperature_w_per_m_k": {"100 K": 0.428, "150 K": 0.618, "200 K": 0.754, "250 K": 0.852, "300 K": 0.924, "400 K": 1.02, "500 K": 1.08, "600 K": 1.12}}, "dielectric_response": {"method": "Perturbation theory in r²SCAN+rVV10 by our DFT code, on a shifted 2×2×2 mesh, with the ions' part from the harmonic modes at Γ. One soft mode can dominate that part in a cell.", "known_error": "These weren't themselves checked against measurements. In 356 oxide cells both constants were a median 2% above those of a method in VASP, whose static constant erred by about 25% against measured oxides. That one was 1.6 to 1.8 times too high for five of nine films with much La or Zr, and only 0.4 to 0.6 of the four highest measured constants, those of Nb₂O₅, SrTa₂O₆, LaLuO₃ and a bismuth borate.", "electronic_dielectric_constant": 2.52, "static_dielectric_constant": 6.25, "mean_born_charges_e": {"Al": 2.71, "Mg": 2.02, "O": -1.71, "Si": 3.13, "Sr": 2.46}}, "run_times": ["r²SCAN+rVV10 relaxation, perturbation theory with a field and Allen–Feldman sums in our DFT code (98 atoms): 386 s on 16 vCPUs (AMD EPYC)."]}